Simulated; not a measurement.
{"formula": "Cu3AuS2", "space_group": "R-3m", "property": "electric field gradients and quadrupole couplings", "method": {"name": "r²SCAN", "program": "dft", "known_error": "These runs use's own PAW data, which differ from the ground state's."}, "notes": ["The gradients are for atoms at rest. Vzz is the tensor's principal value of largest size. A coupling is the size of eQVzz/h, for the isotope's tabulated quadrupole moment Q (Stone, IAEA, INDC(NDS)-0833, 2021).", "Spin–orbit coupling is left out, which can move the gradients at and beside Au. In our tests it moved some heavy elements' by next to nothing, and Bi's in Bi₂Se₃ by over half.", "The remaining notes are on the crystal's structure and ground state.", "r²SCAN puts Cu's and Ag's filled d levels too high, so such a compound's gap is typically 0.6 to 1.1 eV too narrow, and can close.", "With spin–orbit coupling a gap in r²SCAN is usually too narrow, so it needn't be nearer the real one than the gap without."], "values": {"sites": {"Cu": {"Vzz_1e21_V_per_m2": -10.7, "asymmetry": 0.18, "isotope": "63Cu", "quadrupole_coupling_size_MHz": 57.1, "highest_NQR_line_MHz": 28.7}, "Au": {"Vzz_1e21_V_per_m2": -49.9, "asymmetry": 0.0, "Vzz_axis": "along c (towards a neighbouring S)", "isotope": "197Au", "quadrupole_coupling_size_MHz": 660, "highest_NQR_line_MHz": 330}, "S": {"Vzz_1e21_V_per_m2": 4.95, "asymmetry": 0.0, "isotope": "33S", "quadrupole_coupling_size_MHz": 8.3, "highest_NQR_line_MHz": 4.15}}}, "structure": {"cell": {"a": 6.947, "c": 8.984}, "sites": [["Cu", "9d", 0.5, 0, 0.5], ["Au", "3b", 0, 0, 0.5], ["S", "6c", 0, 0, 0.244]], "relaxed_in": "r²SCAN", "starting_structure": "a calculated one from the Alexandria database"}, "ground_state": {"method": "r²SCAN", "program": "dft", "energy_above_hull_meV_per_atom": 99, "magnetic_order": "none"}, "notes_on_the_results": {"notes": ["By Löwdin's projections in the DFT code, Au's d orbitals hold 9.70 electrons, and dxy + dx²−y² − (dxz + dyz)/2 − dz² is +0.24, with z along the axis of Vzz. These counts move charge from anions to cations, so they compare only between sites with like neighbours, and to about 0.03 electron. A positive imbalance makes Vzz more positive, but uneven p orbitals, which aren't counted, often outweigh it.", "The gradient at Au is less sure than the known error says. Those of linear gold(I) were 11 to 38% too small, and those of square-planar gold(III) up to 1.9 mm/s off, most of all where the measured one is near zero.", "The remaining notes are on the crystal's structure and ground state.", "Another structure of this formula, one built by analogy in space group R32, lies 33 meV per atom below the crystal."]}, "run_times": {"this_property": ["r²SCAN single point with electric field gradients (6 atoms, 500 k-points): 15 s on 4 vCPUs (Intel Xeon).", "r²SCAN single point (6 atoms, 500 k-points): 11 s on 4 vCPUs (AMD EPYC).", "Together these used 1.7 vCPU-minutes."]}}